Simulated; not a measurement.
{"material": "amorphous InGaZnO₄", "defect": "Ca in place of Zn", "method": "These results are calculated by density functional theory, in the hybrid HSE06 unless a key names another functional. The film is modelled by 6 periodic cells, with no surface, which were chosen from 8 for a low energy and a wide gap. First the learned potential PET-MAD-S 1.6 quenched them from the melt at about 60 K/ps, with springs to keep hot anions from pairing. r²SCAN then aged each by keeping whichever of over 100 local disturbances lowered it, and r²SCAN+rVV10 relaxed it to zero stress. Plain r²SCAN then relaxed its atoms once more. Each site is a random Zn atom of a cell. The film only relaxes about the defect, and isn't melted or annealed with it, so an impurity that was there during growth may be bonded otherwise. Our plane-wave PAW DFT code relaxed each charge at fixed volume and spin, first in r²SCAN (500 eV) from distorted starts and from the neighbouring charges' structures, and then in HSE06 (450 eV) from the best of those, at the k-point (¼, ¼, ¼), with Γ too for the band edges. Spin–orbit coupling and zero-point motion are left out. Charged cells have Kumagai and Oba's correction, and vertical levels that of Gake et al., both in our own code, with the film's dielectric constants from perturbation theory in r²SCAN, at Γ in one to three of its cells.", "known_error": "In our tests, mostly on vacancies, H and main-group guests in oxides and nitrides, a site's thermodynamic level in HSE06 moved by 0.05 eV in VASP at the same structures (root mean square), by 0.2 in a cell four times as large, and by 0.2 with 60% more starts, which moved a mean of six sites by 0.1. Most hardly moved, and a few by 1 eV or more. Those starts moved HSE06's vertical levels by 0.4 eV, and formation energies in both HSE06 and r²SCAN by 0.2, apart from two sites in Si₃N₄. Where we compared them, HSE06's gaps of such cells lay from about 1.5 eV under measured ones (SiO₂ and AlN) to about 1 over (Nb₂O₅), so whether a level near an edge is in a real film's gap isn't settled.", "check_against_measurements": "In HSE06, eleven vertical levels in amorphous oxides were 0.9 eV from measured absorption, photoemission and detrapping energies (root mean square), which misses our bar of 0.6, though an absorption also has the attraction that these leave out. The error in a change was 1.2 eV, against 2.1 for predicting none. HSE06's thermodynamic levels in two silicate glasses failed against redox potentials in melts: under 80% of pairs were in order, and changes were worse than predicting none. A melt compensates each charge and these cells don't, and the errors follow the defect's charge, by about 1 eV for each unit.", "definitions": "A level is the Fermi level at which two relaxed charges are equal in energy, whatever barrier lies between them. A vertical level keeps the atoms of its first charge, and has no attraction between electron and hole. Each method's edges are its own highest filled and lowest empty levels of the same cell with nothing added. They can be tail states, and they and the film's own traps can lie on the miscoordinated atoms that a fast quench leaves. U is the level at which a charge gains an electron less that at which it loses one. It is given only at sites where every carrier is on or beside the defect, and the spin on the Ca changes in both steps with no bond between anions made or broken, so its mean needn't be the difference of the mean levels. A carrier counts as spread if under about half of it lies in a sphere of 15 atoms' volume. So small a cell can't hold a shallow, hydrogen-like state. A state with no unpaired electron is spin-restricted. Each method has its own state of each charge, which is the lowest that it found, except that one with a spread carrier has to be 0.7 eV lower to count, and one with a carrier trapped elsewhere 0.5 eV. Charges that weren't tried can be lower, as the film itself can trap further carriers. A bond is any contact within 0.45 Å of the covalent radii's sum that no third atom bridges at over 80°. Formation energies have the Fermi level at the method's own valence edge, and exchange atoms with fcc Ca and hcp Zn. They leave out what the glass itself gained, where undoing the defect shows a gain. If the Ca held all the change, its formal valence would be the charge plus 2. An atom's spin or share is that in its Voronoi cell.", "charges_tried": ["+1", "0", "−1"], "site": "2 of 6", "place_angstrom": [7.1, 1.61, 10.35], "bonds_of_the_Zn_that_was_there_in_r2scan": "O at 1.94, O at 1.97, O at 2.02, O at 2.23, O at 2.25 Å", "the_host_cells_atoms_by_number_of_bonds_in_r2scan": {"Ga": {"4": 6, "5": 8, "6": 1}, "In": {"5": 10, "6": 5}, "O": {"3": 24, "4": 36}, "Zn": {"4": 9, "5": 6}}, "structure_before_relaxing_made_from_the_r2scan_host": {"lattice_angstrom": [[10.762, 0.066, 0.097], [0.063, 10.805, 0.177], [0.095, 0.18, 10.939]], "positions_angstrom": {"Ga1": [2.59, 1.94, 9.95], "Ga2": [9.46, 5.18, 1.3], "Ga3": [8.39, 5.13, 3.94], "Ga4": [1.26, 4.55, 8.1], "Ga5": [6.29, 9.72, 11.12], "Ga6": [4.01, 0.73, 1.12], "Ga7": [6.74, 2.55, 2.58], "Ga8": [10.68, 6.8, 5.81], "Ga9": [8.2, 8.57, 4.91], "Ga10": [0.87, 7.82, 10.65], "Ga11": [3.27, 10.95, 4.59], "Ga12": [10.82, 9.31, 8.26], "Ga13": [5.03, 8.96, 6.16], "Ga14": [10.84, 10.17, 5.41], "Ga15": [7.65, 3.0, 7.92], "In16": [9.28, 6.02, 9.02], "In17": [0.11, 2.49, 3.29], "In18": [4.53, 4.32, 8.61], "In19": [1.58, 4.73, 0.12], "In20": [3.79, 6.86, 1.08], "In21": [5.02, 1.25, 7.4], "In22": [2.47, 7.81, 7.76], "In23": [6.45, 4.66, 0.59], "In24": [7.12, 6.26, 6.6], "In25": [5.58, 7.35, 9.18], "In26": [9.94, 1.98, 0.24], "In27": [10.5, 1.49, 8.12], "In28": [7.66, 9.73, 8.04], "In29": [9.11, 10.71, 2.88], "In30": [1.54, -0.77, 1.87], "O31": [0.79, 1.58, 9.8], "O32": [6.65, 2.2, 6.33], "O33": [8.01, 4.81, 7.81], "O34": [10.56, 5.55, 7.14], "O35": [3.7, 5.92, 4.23], "O36": [1.93, 3.27, 3.97], "O37": [2.5, 5.78, 7.56], "O38": [8.74, 2.41, 9.47], "O39": [5.19, 3.3, 3.35], "O40": [0.21, 6.23, 1.0], "O41": [3.24, 0.99, 2.78], "O42": [0.17, 4.73, 9.59], "O43": [0.91, 6.65, 4.17], "O44": [9.47, 10.35, 9.03], "O45": [1.7, 10.01, 4.28], "O46": [2.45, 6.85, 10.43], "O47": [6.78, 5.02, 4.88], "O48": [5.78, 6.3, 1.88], "O49": [5.98, 2.78, 8.81], "O50": [10.55, 3.63, 1.44], "O51": [3.52, 1.16, 5.84], "O52": [9.92, 0.97, 4.46], "O53": [4.34, 8.73, 8.19], "O54": [4.11, 3.74, 6.53], "O55": [4.89, 8.53, 10.82], "O56": [5.25, 6.01, 7.52], "O57": [10.02, 9.07, 4.0], "O58": [6.51, 7.97, 5.59], "O59": [0.98, 3.03, 7.03], "O60": [4.65, 9.75, 4.46], "O61": [8.87, 6.41, 2.65], "O62": [7.66, 8.47, 0.38], "O63": [3.41, 2.37, 0.53], "O64": [7.3, 1.08, 3.52], "O65": [8.87, 6.82, 5.34], "O66": [8.54, 0.46, 0.73], "O67": [9.07, 2.29, 6.86], "O68": [7.85, 4.05, 2.41], "O69": [2.81, 10.54, 0.41], "O70": [7.53, 7.61, 8.38], "O71": [5.66, 10.69, 1.51], "O72": [9.84, 4.11, 4.41], "O73": [6.04, 10.35, 6.89], "O74": [6.3, 2.59, 0.79], "O75": [10.92, 0.94, 1.97], "O76": [0.5, 8.24, 6.59], "O77": [1.64, 9.1, 9.21], "O78": [10.29, 7.79, 9.43], "O79": [2.63, 3.78, 9.35], "O80": [3.59, 0.92, 8.82], "O81": [8.37, 5.52, 10.86], "O82": [0.57, 10.71, 7.01], "O83": [2.87, 4.91, 1.76], "O84": [3.44, 7.96, 5.93], "O85": [5.09, 5.59, 10.27], "O86": [6.61, 10.75, 9.64], "O87": [8.71, 9.92, 6.14], "O88": [10.83, 8.96, 1.07], "O89": [7.55, 9.1, 3.23], "O90": [2.63, 8.15, 2.28], "Zn91": [9.31, 9.74, 10.92], "Zn92": [3.38, 3.04, 2.48], "Zn93": [2.5, 2.79, 5.85], "Zn94": [7.36, 7.53, 2.01], "Zn95": [2.01, 5.19, 3.55], "Zn96": [2.75, 7.88, 4.16], "Zn97": [6.07, 10.35, 3.41], "Zn98": [5.56, 3.35, 5.28], "Zn99": [5.35, 5.39, 3.52], "Zn100": [10.04, 3.86, 6.28], "Zn101": [10.63, 7.55, 2.73], "Zn102": [8.13, 1.13, 5.47], "Zn103": [3.49, 9.87, 9.66], "Zn104": [3.84, 5.79, 6.11], "Ca105": [7.1, 1.61, 10.35]}}, "gap_in_hse06_ev": 2.61, "gap_in_r2scan_ev": 1.39, "levels": [{"charges": "+1/0", "above_valence_edge_in_hse06_ev": 0.71, "below_conduction_edge_in_hse06_ev": 1.9, "above_valence_edge_in_r2scan_ev": -0.04, "notes_on_hse06": ["Here a carrier lies mainly on the film's atoms beyond the defect's first neighbours at charge +1, in a trap that the film has anyway or that the defect made."]}, {"charges": "0/−1", "above_valence_edge_in_hse06_ev": null, "below_conduction_edge_in_hse06_ev": null, "notes_on_hse06": ["Here there is no value, as a carrier is spread over the cell at charge −1."]}], "states_in_hse06": [{"charge": "+1", "unpaired_electrons": 1, "carriers": "some trapped elsewhere in the film", "lowest_of_the_charges_tried_at_fermi_levels": "below 0.71 eV", "formation_energy_in_r2scan_ev": -3.26, "correction_included_in_hse06_ev": 0.2, "bonds_of_the_added_Ca": "O at 2.19, O at 2.27, O at 2.29, O at 2.31, O at 2.31, O at 2.40 Å", "atoms_with_most_spin": [{"atom": "O53", "spin": 0.51, "from_the_added_atom_angstrom": 5.1, "bonds": "Zn at 2.01, In at 2.11, In at 2.13 Å"}, {"atom": "O73", "spin": 0.44, "from_the_added_atom_angstrom": 4.7, "bonds": "Ga at 1.84, In at 2.14, In at 2.21 Å"}], "other_minima": [{"uncorrected_energy_over_this_in_hse06_ev": 0.44, "unpaired_electrons": 1}, {"uncorrected_energy_over_this_in_hse06_ev": 0.84, "unpaired_electrons": 1}], "unpaired_electrons_tried_in_either_method": [1], "starts": {"HSE06": 3, "r²SCAN": 16}, "largest_force_ev_per_angstrom": 0.02, "relaxed_positions_of_atoms_that_moved_over_0.15_angstrom": {"Ga1": [2.56, 2.11, 9.81], "Ga5": [6.17, 9.67, 10.99], "Ga7": [6.71, 2.75, 2.69], "Ga11": [3.42, 11.02, 4.52], "Ga13": [5.1, 8.81, 5.67], "Ga14": [10.98, 10.26, 5.33], "In21": [5.02, 1.02, 7.5], "In23": [6.41, 4.84, 0.67], "In30": [1.42, -0.89, 1.87], "O32": [6.58, 1.89, 6.39], "O33": [7.85, 4.81, 7.94], "O37": [2.31, 5.91, 7.36], "O39": [5.23, 3.48, 3.55], "O41": [3.71, 1.22, 2.86], "O45": [1.8, 10.18, 4.2], "O47": [6.9, 4.94, 4.99], "O53": [4.22, 8.82, 8.4], "O58": [6.53, 7.77, 5.27], "O60": [4.77, 9.82, 4.19], "O63": [3.11, 2.36, 0.54], "O64": [7.35, 1.21, 3.44], "O69": [2.86, 10.36, 0.63], "O71": [5.68, 10.86, 1.22], "O73": [5.62, 9.84, 7.09], "O74": [6.03, 2.87, 1.0], "O79": [2.7, 3.9, 9.25], "O80": [3.63, 0.93, 8.97], "O84": [3.41, 8.18, 5.87], "O86": [6.49, 10.62, 9.44], "O87": [8.38, 9.95, 6.1], "O89": [7.63, 9.22, 3.16], "O90": [2.41, 8.02, 2.33], "Zn92": [3.52, 3.15, 2.53], "Zn96": [2.64, 7.78, 4.19], "Zn97": [6.15, 10.53, 3.12], "Zn98": [5.62, 3.24, 5.43], "Zn99": [5.45, 5.51, 3.7], "Zn103": [3.26, 9.92, 9.78], "Ca105": [6.99, 1.63, 10.5]}}, {"charge": "0", "unpaired_electrons": 0, "lowest_of_the_charges_tried_at_fermi_levels": "above 0.71 eV", "formation_energy_in_r2scan_ev": -3.3, "bonds_of_the_added_Ca": "O at 2.19, O at 2.27, O at 2.28, O at 2.31, O at 2.31, O at 2.41 Å", "unpaired_electrons_tried_in_either_method": [0], "starts": {"HSE06": 2, "r²SCAN": 8}, "largest_force_ev_per_angstrom": 0.013, "relaxed_positions_of_atoms_that_moved_over_0.15_angstrom": {"Ga1": [2.57, 2.11, 9.81], "Ga5": [6.2, 9.65, 11.01], "Ga7": [6.72, 2.74, 2.7], "Ga13": [5.13, 8.92, 5.77], "In21": [5.05, 1.01, 7.49], "In23": [6.4, 4.84, 0.66], "In30": [1.41, -0.89, 1.88], "O32": [6.63, 2.04, 6.4], "O33": [7.86, 4.81, 7.93], "O37": [2.27, 5.93, 7.35], "O39": [5.22, 3.47, 3.53], "O41": [3.66, 1.18, 2.86], "O45": [1.75, 10.17, 4.23], "O47": [6.88, 4.98, 4.99], "O53": [4.16, 8.79, 8.42], "O55": [4.89, 8.4, 10.95], "O58": [6.55, 7.84, 5.36], "O60": [4.7, 9.75, 4.17], "O63": [3.16, 2.34, 0.53], "O69": [2.84, 10.33, 0.62], "O71": [5.68, 10.85, 1.24], "O73": [5.98, 10.17, 6.78], "O74": [6.07, 2.86, 1.0], "O79": [2.69, 3.91, 9.27], "O84": [3.46, 8.17, 5.9], "O86": [6.48, 10.58, 9.45], "O90": [2.39, 8.01, 2.35], "Zn92": [3.5, 3.13, 2.51], "Zn97": [6.11, 10.51, 3.17], "Zn99": [5.44, 5.5, 3.69], "Zn103": [3.28, 9.9, 9.75], "Ca105": [6.98, 1.61, 10.49]}}, {"charge": "−1", "unpaired_electrons": 1, "carriers": "some spread over the cell", "bonds_of_the_added_Ca": "O at 2.19, O at 2.27, O at 2.28, O at 2.30, O at 2.30, O at 2.41 Å", "atoms_with_most_spin": [{"atom": "In17", "spin": 0.03, "from_the_added_atom_angstrom": 5.7, "bonds": "O at 2.08, O at 2.14, O at 2.14, O at 2.15, O at 2.21 Å"}], "unpaired_electrons_tried_in_either_method": [1], "starts": {"HSE06": 2, "r²SCAN": 11}, "largest_force_ev_per_angstrom": 0.024, "relaxed_positions_of_atoms_that_moved_over_0.15_angstrom": {"Ga1": [2.57, 2.11, 9.81], "Ga5": [6.2, 9.65, 11.01], "Ga7": [6.72, 2.75, 2.7], "Ga13": [5.12, 8.92, 5.78], "In21": [5.05, 1.01, 7.49], "In23": [6.4, 4.85, 0.67], "In30": [1.4, -0.88, 1.88], "O32": [6.63, 2.05, 6.4], "O33": [7.84, 4.81, 7.93], "O34": [10.43, 5.48, 7.18], "O37": [2.26, 5.93, 7.34], "O39": [5.22, 3.48, 3.53], "O41": [3.67, 1.19, 2.86], "O45": [1.75, 10.17, 4.23], "O47": [6.87, 4.98, 4.99], "O53": [4.17, 8.79, 8.41], "O55": [4.88, 8.42, 10.95], "O58": [6.54, 7.84, 5.36], "O60": [4.7, 9.75, 4.17], "O63": [3.18, 2.34, 0.53], "O69": [2.85, 10.34, 0.62], "O71": [5.69, 10.85, 1.25], "O73": [5.98, 10.17, 6.78], "O74": [6.07, 2.86, 1.0], "O79": [2.69, 3.91, 9.26], "O84": [3.46, 8.18, 5.9], "O86": [6.48, 10.59, 9.45], "O90": [2.38, 8.01, 2.35], "Zn92": [3.5, 3.13, 2.51], "Zn97": [6.11, 10.51, 3.17], "Zn99": [5.43, 5.51, 3.69], "Zn103": [3.29, 9.89, 9.75], "Ca105": [6.98, 1.61, 10.49]}}]}